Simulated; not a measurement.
{"formula": "KC4O3SF9", "space_group": "P-1", "property": "one free layer's structure and bands, and the energy to peel it off the crystal", "method": {"name": "r²SCAN+rVV10, with HSE06 for the gap that is marked so", "program": "dft", "known_error": "In our tests its exfoliation energies lay within the wide scatter of measurements for three crystals and 35% under the one measurement for a fourth, the gaps of 11 monolayers were on average a fifth narrower than tunnelling spectra give on a substrate (which itself narrows them), and the ionisation energies of three dichalcogenides were within 0.15 eV of the usual values on a substrate, so that with the narrow gaps their affinities came out 0.4 to 0.6 eV too large, while wide-gap BN's ionisation energy was 1.5 eV too small. Those tests were all without HSE06."}, "notes": ["Here k is in the reciprocal vectors of the layer's cell.", "The layer's values leave out spin–orbit coupling.", "The shortest contact between the crystal's layers is F–F.", "The layer was relaxed with about 14 Å of vacuum between its images, keeping its symmetry, and wasn't tested for distortions or unstable vibrations. Its cell is converged to about 0.3% by its stress, with any steps made between relaxations in fixed cells.", "The space group and the ground state are the bulk crystal's, as are the sizes of the errors in the later notes, though their warnings about the method hold for the layer too.", "The remaining notes are on the crystal's structure and ground state.", "The gap of a halide in r²SCAN+rVV10 is typically 25 to 35% too narrow, by our tests."], "caution": "Some of these results are doubtful; see the notes after them.", "values": {"exfoliation_energy_meV_per_Å2": 11.7, "exfoliation_energy_meV_per_atom": 9, "layer_band_gap_eV": 6.31, "layer_gap_is_direct": true, "layer_valence_top_at": "k = (0.5, 0)", "layer_conduction_bottom_at": "k = (0.5, 0)", "layer_band_gap_hse06_eV": 7.6, "layer_ionisation_energy_eV": 7.48, "layer_electron_affinity_eV": 1.17, "layer_magnetic_order": "none", "layer_thickness_between_outermost_nuclei_Å": 16.17, "layer_strain_when_freed_percent": {"least": 0.1, "greatest": 0.3}, "layer_spacing_in_the_crystal_Å": 16.52, "shortest_contact_between_layers_Å": 2.83}, "structure": {"free_layer": {"layer_group_in_its_standard_setting": "p-1", "cell": {"a": 4.993, "b": 5.446, "gamma": 92.6}, "columns": ["element", "x", "y", "height_Å"], "atoms": [["K", 0.0423, 0.7193, -1.366], ["K", 0.9577, 0.2807, 1.366], ["C", 0.3657, 0.0339, -6.991], ["C", 0.3662, 0.2246, -5.835], ["C", 0.4276, 0.1144, -4.437], ["C", 0.5121, 0.3099, -3.373], ["C", 0.4879, 0.6901, 3.373], ["C", 0.5724, 0.8856, 4.437], ["C", 0.6338, 0.7754, 5.835], ["C", 0.6343, 0.9661, 6.991], ["O", 0.5714, 0.9442, -1.689], ["O", 0.2067, 0.217, -1.284], ["O", 0.6702, 0.3662, -0.918], ["O", 0.3298, 0.6338, 0.918], ["O", 0.7933, 0.7831, 1.284], ["O", 0.4286, 0.0558, 1.689], ["S", 0.4887, 0.1964, -1.615], ["S", 0.5113, 0.8036, 1.615], ["F", 0.2675, 0.1361, -8.086], ["F", 0.6126, 0.9652, -7.251], ["F", 0.2111, 0.8363, -6.672], ["F", 0.5517, 0.4041, -6.124], ["F", 0.1229, 0.3201, -5.803], ["F", 0.625, 0.9561, -4.569], ["F", 0.2028, 0.9902, -4.008], ["F", 0.7669, 0.3903, -3.61], ["F", 0.3527, 0.5037, -3.499], ["F", 0.6473, 0.4963, 3.499], ["F", 0.2331, 0.6097, 3.61], ["F", 0.7972, 0.0098, 4.008], ["F", 0.375, 0.0439, 4.569], ["F", 0.8771, 0.6799, 5.803], ["F", 0.4483, 0.5959, 6.124], ["F", 0.7889, 0.1637, 6.672], ["F", 0.3874, 0.0348, 7.251], ["F", 0.7325, 0.8639, 8.086]], "relaxed_in": "r²SCAN+rVV10"}, "bulk_crystal": {"cell": {"a": 4.98, "b": 5.441, "c": 16.671, "alpha": 83.07, "beta": 86.18, "gamma": 87.32}, "sites": [["K", "2i", 0.0261, 0.2513, 0.0834], ["C", "2i", 0.32, 0.798, 0.4253], ["C", "2i", 0.3138, 0.6392, 0.354], ["C", "2i", 0.3846, 0.7843, 0.2694], ["C", "2i", 0.4774, 0.614, 0.2039], ["O", "2i", 0.1906, 0.7551, 0.0789], ["O", "2i", 0.3406, 0.3848, 0.9454], ["O", "2i", 0.4481, 0.9809, 0.8974], ["S", "2i", 0.4702, 0.7685, 0.0979], ["F", "2i", 0.0649, 0.5532, 0.3549], ["F", "2i", 0.1737, 0.0082, 0.4101], ["F", "2i", 0.1621, 0.9184, 0.2457], ["F", "2i", 0.2162, 0.6704, 0.4924], ["F", "2i", 0.2691, 0.4729, 0.7833], ["F", "2i", 0.3151, 0.4181, 0.2119], ["F", "2i", 0.4182, 0.0602, 0.7238], ["F", "2i", 0.4279, 0.1491, 0.563], ["F", "2i", 0.5089, 0.5535, 0.6325]], "relaxed_in": "r²SCAN+rVV10", "starting_structure": "a measured one from the Crystallography Open Database"}}, "ground_state": {"method": "r²SCAN+rVV10", "program": "dft", "energy_above_hull_meV_per_atom": 148, "magnetic_order": "none"}, "notes_on_the_results": {"notes": ["Where the edges lie is less sure than the gap, since other valleys may come close.", "In HSE06, by the DFT code, at the same positions and without spin–orbit coupling, the layer's gap is 7.60 eV, direct or nearly so. The crystal's gap in HSE06 is 7.59 eV."]}, "run_times": {"this_property": ["r²SCAN+rVV10 single point, 9 runs (36 atoms): from 12 s to 17 s (both of those: 50 k-points) on 16 vCPUs (AMD EPYC), summing to 2.1 min.", "r²SCAN+rVV10 relaxation in a fixed cell, 5 runs (36 atoms, 25 k-points, cell with vacuum): from 28 s (7 steps) to 35 s (8 steps) on 16 vCPUs (AMD EPYC), summing to 2.6 min.", "r²SCAN+rVV10 single point with band energies, 3 runs (36 atoms, 25 k-points, cell with vacuum): from 23 s (bands at 30 k-points) to 35 s (bands at 67 k-points) on 16 vCPUs (AMD EPYC), summing to 85 s.", "HSE06 single point with band energies (36 atoms, 12 k-points, bands at 5 k-points, cell with vacuum): 46 s on 32 vCPUs (AMD EPYC).", "HSE06 single point with band energies (36 atoms, 12 k-points, bands at 4 k-points): 26 s on 16 vCPUs (AMD EPYC).", "Together these used 2.2 vCPU-hours."]}}